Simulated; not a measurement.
{"formula": "CaAg2HgCl6", "space_group": "R3", "property": "effective masses", "method": {"name": "r²SCAN+rVV10 without spin–orbit coupling or phonons, as the bare bands' conductivity masses, averaged over each edge's carriers at 300 K", "program": "The DFT code and BoltzTraP2 26.3.1", "known_error": "In our tests against HSE06 with spin–orbit coupling, r²SCAN's mean masses were 8% off for the electrons of 12 semiconductors and 13% off for the holes of nine, which were mostly too light."}, "notes": ["A carrier's mass is the harmonic mean over directions.", "The distance to the next band is the least at one k-point, among the states within 0.1 eV of the edge.", "Spin–orbit coupling on its heavy atoms can change the masses markedly.", "Spin–orbit coupling splits a degenerate valence top, and can make the holes' density-of-states mass lighter.", "The remaining notes are on the crystal's structure and ground state.", "r²SCAN+rVV10 puts Cu's and Ag's filled d levels too high, so such a compound's gap is typically 1 to 2 eV too narrow, and can close."], "structure": {"cell": {"a": 6.838, "c": 18.256}, "sites": [["Ag", "3a", 0, 0, 0], ["Ag", "3a", 0, 0, 0.4977], ["Ca", "3a", 0, 0, 0.6999], ["Hg", "3a", 0, 0, 0.203], ["Cl", "9b", 0.0247, 0.3502, 0.2707], ["Cl", "9b", 0.0298, 0.6725, 0.7729]], "relaxed_in": "r²SCAN+rVV10", "starting_structure": "a calculated one from the Alexandria database"}, "values": {"electron_mass_mₑ": 0.51, "electron_masses_by_direction_mₑ": {"in the ab plane": 0.5, "along c": 0.56}, "electron_density_of_states_mass_mₑ": 0.49, "effective_density_of_conduction_states_at_300_K_per_cm3": 8.6e+18, "conduction_bottom_at": "Γ", "distance_to_the_next_conduction_band_eV": 2.09, "hole_mass_mₑ": 2.5, "hole_masses_by_direction_mₑ": {"in the ab plane": 2.9, "along c": 2.1}, "hole_density_of_states_mass_mₑ": 7.6, "effective_density_of_valence_states_at_300_K_per_cm3": 5.2e+20, "valence_top_at": "Γ", "distance_to_the_next_valence_band_eV": 0.0}, "ground_state": {"method": "r²SCAN+rVV10", "program": "dft", "energy_above_hull_meV_per_atom": 36, "magnetic_order": "none"}, "notes_on_the_results": {"notes": ["Two bands meet at the valence top, to within 5 meV."]}, "run_times": {"this_property": ["r²SCAN+rVV10 single point with band energies (10 atoms, 50 k-points, bands at 40 k-points): 19 s on 4 vCPUs (Intel Xeon).", "r²SCAN+rVV10 single point with band energies, 4 runs (10 atoms, 50 k-points): from 9 s (bands at 320 k-points) to 51 s (bands at 262 k-points) on 16 vCPUs, summing to 1.9 min.", "BoltzTraP2, band interpolation and Boltzmann transport (10 atoms, 5 bands, 553 irreducible k-points): 5 s on 4 vCPUs (AMD EPYC).", "Together these used 32 vCPU-minutes."]}}